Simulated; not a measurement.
{"formula": "Co2MnAl", "space_group": "Fm-3m", "property": "Bader charges", "method": {"name": "r²SCAN, with Bader's analysis of the density", "program": "our DFT code", "known_error": "In our tests on over 100 crystals, our DFT code's and VASP's mean charges of an element differed by 0.01 e in the median, and by about 0.3 e at most, in perchlorates, where our DFT code's match a calculation with all the electrons."}, "notes": ["A Bader charge is not an oxidation state: in a salt it's usually smaller, and in an alloy it also counts how the atoms share the space.", "Our own script averages the atoms' charges, and gives any maximum of the density on a bond between two like atoms of a non-metal or metalloid to those atoms.", "Electrons between the atoms, as in an electride, count as an atom's unless the density has a maximum there.", "The remaining notes are on the crystal's structure and ground state.", "r²SCAN can give a metal moments that are too large, or that the real one lacks, and can choose the wrong order."], "values": {"mean_charges_e": {"Co": -1.19, "Mn": 0.44, "Al": 1.94}, "mean_basin_volumes_Å3": {"Co": 14.8, "Mn": 10.5, "Al": 5.3}}, "structure": {"cell": {"a": 5.661}, "sites": [["Co", "8c", 0.25, 0.25, 0.25], ["Mn", "4a", 0, 0, 0], ["Al", "4b", 0.5, 0.5, 0.5]], "relaxed_in": "r²SCAN", "starting_structure": "a calculated one from the Materials Project"}, "ground_state": {"method": "r²SCAN", "program": "our DFT code", "energy_above_hull_meV_per_atom": 0, "magnetic_order": "ferromagnetic"}, "run_times": {"this_property": ["Our DFT code, r²SCAN single point with Bader charges (4 atoms, 17×17×17 k-mesh, spin-polarised): 16 s on 4 vCPUs (AMD EPYC)."]}}